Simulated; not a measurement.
{"material": "amorphous Zn₅₈In₄₂ oxide", "family": "amorphous oxide semiconductors", "design": {"base": "In", "second": "Zn", "second_percent": 58, "third": null, "third_percent": 0, "fourth": null, "fourth_percent": 0}, "nominal_atomic_percent": {"In": 19.0, "O": 54.75, "Zn": 26.24}, "method": "One cell of this glass, which learned potentials quenched from the melt and DFT then relaxed. One cell's values scatter about the glass's. Springs kept the hot anions from pairing. So fast a quench leaves more disorder than a real glass has, and the composition may really crystallise or unmix. VASP then calculated the cells in r²SCAN+rVV10 at one k-point, without spin. A cell counts as relaxed if no force is over 0.15 eV/Å. A learned potential proposes how the ions follow a strain or a field, and directions in which it slides are pinned. That can leave one cell's modulus a fifth too high. The moduli are Voigt's averages, an upper bound. Neighbours are counted within 1.32 times the cation's usual distance to its three nearest anions, and their means are over the cations. The mean bond length averages each kind of bond's median. The formation energy is from the elements' crystals and molecules, whose runs had their own cutoff and k-meshes, with no correction. The electrons' responses are plain r²SCAN's. The spectrum is of independent electrons on a finer mesh, with the empty bands raised by HSE06's shift. Tauc's line is fitted where α is 30,000 to 200,000 per cm, and no gap is given where it ends well below the cells' lowest transitions. The index is at 633 nm, from ε∞ in a finite field, with that spectrum's dispersion.", "check_against_measurements": {"summary": "Against measurements on dense films and bulk glasses of oxides and oxynitrides, this method's mean error, and its root-mean-square error in a change, were: density 1% low and 5% (45 cases); Young's modulus 18% low and 21% (29 cases); index 1% high and 3% (34 cases); dielectric constant κ 3% low and 37% (76 cases); Tauc gap 13% low and 23% (31 cases, and 1 with no value). Over amorphous materials of all sorts, they were 1% high and 2% for 50 bond lengths, and 1% high and 13% for 53 coordination numbers. No formation energy or thermal conductivity was compared.", "properties": {"density": {"bar": "met", "least_change_taken_as_resolved": "12%"}, "Young's modulus": {"bar": "missed, with an error in a change of 21% (23% among films), against a bar of 11% and 64% for predicting no change", "least_change_taken_as_resolved": "26%"}, "refractive index": {"bar": "missed, with an error in a change of 4.1% among films, against a bar of 3.5% and 19% for predicting no change", "least_change_taken_as_resolved": "7%"}, "dielectric constant κ": {"bar": "missed, with an error in a change of 37% (45% among films), against a bar of 15% and 90% for predicting no change", "least_change_taken_as_resolved": "57%"}, "mean bond length": {"bar": "missed, with an error in a change of 2.7% among films, against a bar of 2% and 22% for predicting no change", "least_change_taken_as_resolved": "4%"}, "mean coordination number": {"bar": "missed, with an error in a change of 13% (15% among films), against a bar of 10% and 69% for predicting no change", "least_change_taken_as_resolved": "17%"}}}, "atoms_in_the_cell": {"In": 18, "O": 53, "Zn": 26}, "density_g_per_cm3": 6.119, "youngs_modulus_gpa": 97.915, "mean_coordination": 4.705, "mean_bond_length_angstrom": 2.066, "formation_energy_ev_per_atom": -1.629, "bulk_modulus_gpa": 109.743, "shear_modulus_gpa": 36.23, "failures": [], "structure_from_the_learned_potential": {"cubic_cell_side_angstrom": 10.807, "positions_angstrom": {"In": [[6.471, 6.008, 0.884], [8.49, 6.695, 9.242], [2.627, 2.29, 4.321], [0.68, 4.488, 10.348], [2.134, 10.549, 1.415], [8.06, 1.376, 7.234], [10.539, 1.647, 2.096], [3.215, 6.614, 0.212], [0.127, 1.357, 9.617], [1.55, 4.858, 5.762], [0.424, 4.714, 2.776], [1.264, 7.624, 3.387], [7.54, 8.971, 6.407], [0.124, 7.972, 0.298], [6.659, 8.036, 3.466], [4.882, 10.766, 6.754], [3.297, 3.322, 1.217], [3.918, 7.757, 5.729]], "O": [[4.737, 6.947, 3.947], [1.927, 1.764, 2.241], [9.126, 1.983, 3.601], [6.573, 10.691, 0.212], [2.209, 8.157, 1.369], [3.503, 0.646, 5.173], [6.077, 1.203, 3.329], [6.749, 4.335, 4.81], [4.057, 10.337, 2.12], [5.28, 6.756, 7.025], [10.124, 3.325, 9.197], [2.054, 5.727, 3.873], [3.079, 3.454, 6.109], [7.876, 5.28, 7.729], [9.047, 7.998, 7.579], [1.764, 2.671, 10.231], [3.166, 9.44, 7.025], [1.945, 4.932, 1.216], [9.191, 2.849, 6.258], [0.485, 0.186, 4.838], [8.193, 9.689, 2.837], [0.887, 8.472, 9.079], [1.924, 0.004, 10.125], [10.715, 6.791, 2.013], [10.349, 8.042, 4.508], [4.444, 1.151, 8.417], [9.408, 1.192, 0.353], [4.112, 3.388, 3.272], [5.513, 7.98, 1.62], [7.717, 7.27, 5.231], [4.049, 8.293, 9.846], [5.611, 9.319, 5.052], [10.796, 5.587, 6.978], [4.863, 4.148, 8.522], [6.654, 7.316, 9.983], [0.163, 10.211, 2.002], [4.572, 1.992, 0.29], [9.889, 0.411, 8.12], [0.81, 3.258, 4.447], [2.324, 5.707, 9.379], [6.001, 1.762, 6.258], [10.287, 3.615, 1.272], [7.411, 2.275, 9.023], [10.4, 6.242, 9.908], [9.818, 5.242, 4.301], [2.536, 6.486, 6.74], [7.642, 4.716, 10.536], [9.199, 8.873, 10.435], [2.702, 8.808, 4.249], [8.282, 10.754, 5.693], [4.535, 5.292, 1.193], [7.593, 6.461, 2.484], [6.267, 9.648, 7.903]], "Zn": [[9.213, 6.792, 3.285], [9.525, 4.207, 7.584], [7.8, 0.538, 3.883], [8.56, 3.791, 4.518], [3.165, 1.536, 9.698], [9.958, 9.389, 8.614], [10.045, 9.84, 3.804], [8.715, 3.084, 10.653], [3.921, 8.375, 2.621], [9.659, 6.837, 5.95], [1.993, 10.172, 5.584], [4.069, 5.307, 3.334], [1.04, 6.741, 8.219], [8.468, 10.227, 0.83], [5.782, 2.771, 4.458], [10.399, 1.781, 5.236], [6.72, 5.724, 6.116], [6.692, 4.158, 8.9], [5.983, 1.185, 9.661], [5.73, 8.993, 0.026], [3.767, 5.527, 7.928], [4.742, 10.673, 3.917], [5.491, 7.922, 8.517], [4.568, 2.822, 7.192], [2.615, 9.327, 8.937], [5.495, 0.855, 1.537]]}}, "structure_relaxed_by_dft": {"cubic_cell_side_angstrom": 10.779, "positions_angstrom": {"In": [[6.459, 5.985, 0.884], [8.484, 6.706, 9.235], [2.604, 2.276, 4.311], [0.687, 4.486, 10.316], [2.129, 10.493, 1.417], [8.039, 1.358, 7.215], [10.516, 1.632, 2.106], [3.217, 6.593, 0.198], [0.142, 1.357, 9.597], [1.526, 4.856, 5.737], [0.407, 4.73, 2.758], [1.254, 7.628, 3.383], [7.521, 8.941, 6.388], [0.116, 7.986, 0.331], [6.63, 8.01, 3.45], [4.862, 10.73, 6.739], [3.28, 3.311, 1.207], [3.896, 7.743, 5.699]], "O": [[4.726, 6.928, 3.931], [1.913, 1.723, 2.238], [9.084, 1.971, 3.586], [6.57, 10.666, 0.188], [2.219, 8.118, 1.365], [3.493, 0.646, 5.163], [6.045, 1.204, 3.313], [6.723, 4.314, 4.795], [4.059, 10.3, 2.088], [5.263, 6.737, 6.973], [10.115, 3.306, 9.18], [2.051, 5.729, 3.862], [3.046, 3.443, 6.108], [7.869, 5.298, 7.706], [9.03, 7.982, 7.555], [1.789, 2.679, 10.233], [3.144, 9.415, 7.003], [1.938, 4.938, 1.219], [9.151, 2.841, 6.243], [0.491, 0.211, 4.783], [8.154, 9.647, 2.839], [0.882, 8.461, 9.087], [1.902, 0.012, 10.105], [10.663, 6.792, 2.034], [10.355, 8.043, 4.559], [4.431, 1.15, 8.383], [9.404, 1.166, 0.365], [4.078, 3.373, 3.263], [5.518, 7.951, 1.602], [7.706, 7.253, 5.198], [4.043, 8.272, 9.819], [5.594, 9.295, 5.042], [0.001, 5.56, 6.995], [4.863, 4.152, 8.49], [6.625, 7.284, 9.947], [0.164, 10.073, 1.982], [4.574, 1.992, 0.283], [9.872, 0.424, 8.095], [0.796, 3.254, 4.409], [2.326, 5.69, 9.341], [5.999, 1.739, 6.237], [10.263, 3.597, 1.273], [7.409, 2.278, 8.988], [10.382, 6.237, 9.921], [9.807, 5.24, 4.326], [2.512, 6.491, 6.703], [7.63, 4.695, 10.52], [9.139, 8.812, 10.394], [2.702, 8.81, 4.222], [8.297, 10.71, 5.668], [4.522, 5.265, 1.189], [7.579, 6.429, 2.489], [6.253, 9.619, 7.886]], "Zn": [[9.175, 6.807, 3.334], [9.5, 4.188, 7.578], [7.75, 0.537, 3.879], [8.543, 3.784, 4.505], [3.163, 1.517, 9.675], [9.937, 9.375, 8.586], [9.981, 9.811, 3.822], [8.699, 3.071, 10.647], [3.914, 8.337, 2.594], [9.636, 6.805, 5.965], [1.972, 10.146, 5.562], [4.043, 5.298, 3.303], [1.039, 6.742, 8.207], [8.442, 10.188, 0.818], [5.735, 2.767, 4.438], [10.362, 1.786, 5.224], [6.706, 5.703, 6.092], [6.695, 4.161, 8.867], [5.971, 1.208, 9.629], [5.724, 8.975, 0.011], [3.746, 5.512, 7.877], [4.708, 10.638, 3.891], [5.466, 7.874, 8.48], [4.57, 2.826, 7.159], [2.61, 9.309, 8.912], [5.499, 0.848, 1.518]]}}, "run_times": ["melt and quench on the learned potential PET-MAD-S 1.6 (with VASP's single points, to correct its pressure), 6 runs (97 to 104 atoms): 3,026 to 4,741 s each on 16 vCPUs (AMD EPYC).", "r²SCAN+rVV10 relaxation in VASP, 6 runs (97 to 104 atoms): 746 to 2,180 s each on 16 vCPUs (AMD EPYC, Intel Xeon).", "r²SCAN response to a field in VASP, 4 runs (97 to 104 atoms): 2,205 to 3,987 s each on 16 vCPUs (AMD EPYC, Intel Xeon).", "r²SCAN+rVV10 force constants in VASP, 4 runs (97 to 104 atoms): 1,562 to 2,227 s each on 16 vCPUs (AMD EPYC, Intel Xeon).", "r²SCAN+rVV10 elastic constants in VASP, 6 runs (97 to 104 atoms): 2,144 to 5,526 s each on 16 vCPUs (AMD EPYC, Intel Xeon).", "HSE06 levels in VASP, 4 runs (97 to 104 atoms): 384 to 464 s each on 16 vCPUs (AMD EPYC).", "r²SCAN optical spectrum in VASP, 4 runs (97 to 104 atoms): 1,609 to 2,243 s each on 16 vCPUs (AMD EPYC, Intel Xeon)."]}